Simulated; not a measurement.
{"formula": "Li2VWO6", "space_group": "P1", "property": "Bader charges", "method": {"name": "r²SCAN+U (U = 1 eV on V and 3 eV on W), with Bader's analysis of the density", "program": "our DFT code", "known_error": "In our tests on over 100 crystals, our DFT code's and VASP's mean charges of an element differed by 0.01 e in the median, and by about 0.3 e at most, in perchlorates, where our DFT code's match a calculation with all the electrons."}, "notes": ["Sites are numbered by element in the order of the structure's list, and are given only where an element's atoms differ by 0.05 e or more.", "A Bader charge is not an oxidation state: in a salt it's usually smaller, and in an alloy it also counts how the atoms share the space.", "Our own script averages the atoms' charges, and gives any maximum of the density on a bond between two like atoms of a non-metal or metalloid to those atoms.", "The values leave out spin–orbit coupling.", "The remaining notes are on the crystal's structure and ground state.", "r²SCAN+U can choose the wrong magnetic order, or give one to a crystal that really has none.", "A U can give moments to a compound with one d electron that really has none, as it does the metal SrVO₃, and VO₂, whose ions really pair."], "structure": {"cell": {"a": 4.976, "b": 5.06, "c": 5.365, "alpha": 61.03, "beta": 62.71, "gamma": 61.02}, "sites": [["Li", "1a", 0, 0, 0], ["Li", "1a", 0.4707, 0.5031, 0.5051], ["V", "1a", 0.7751, 0.8016, 0.6528], ["W", "1a", 0.2522, 0.3025, 0.1481], ["O", "1a", 0.0591, 0.4073, 0.8532], ["O", "1a", 0.1606, 0.9163, 0.3437], ["O", "1a", 0.423, 0.639, 0.8589], ["O", "1a", 0.5401, 0.1505, 0.3565], ["O", "1a", 0.6708, 0.0285, 0.8529], ["O", "1a", 0.9099, 0.5415, 0.3559]], "relaxed_in": "r²SCAN+U (U = 1 eV on V and 3 eV on W)", "starting_structure": "a calculated one from the Alexandria database"}, "values": {"mean_charges_e": {"Li": 0.91, "V": 2.23, "W": 3.18, "O": -1.2}, "charges_of_unlike_sites_e": {"O1": -1.26, "O2": -1.25, "O3": -1.23, "O4": -1.21, "O5": -1.11, "O6": -1.16}, "mean_basin_volumes_Å3": {"Li": 3.0, "V": 7.0, "W": 8.7, "O": 12.9}}, "ground_state": {"method": "r²SCAN+U", "program": "our DFT code", "energy_above_hull_meV_per_atom": 34, "magnetic_order": "antiferromagnetic"}, "run_times": {"this_property": ["Our DFT code, r²SCAN+U single point with Bader charges (20 atoms, 192 k-points, spin-polarised): 71 s on 16 vCPUs (Intel Xeon)."]}}